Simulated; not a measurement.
{"formula": "Cd2TeS", "space_group": "I-42d", "property": "effective masses", "method": {"name": "r²SCAN+rVV10 without spin–orbit coupling or phonons, as the bare bands' conductivity masses, averaged over each edge's carriers at 300 K", "program": "The DFT code and BoltzTraP2 26.3.1", "known_error": "In our tests against HSE06 with spin–orbit coupling, r²SCAN's mean masses were 8% off for the electrons of 12 semiconductors and 13% off for the holes of nine, which were mostly too light."}, "notes": ["A carrier's mass is the harmonic mean over directions.", "The distance to the next band is the least at one k-point, among the states within 0.1 eV of the edge.", "Spin–orbit coupling on its heavy atoms can change the masses markedly.", "The remaining notes are on the crystal's structure and ground state.", "Without spin–orbit coupling, a narrow gap in r²SCAN+rVV10 of a compound of Sb, Te, Hg or Tl can be too wide as well as too narrow.", "With spin–orbit coupling a gap in r²SCAN+rVV10 is usually too narrow, so it needn't be nearer the real one than the gap without."], "caution": "The crystal's structure or ground state is in some doubt; see the notes after the results.", "values": {"electron_mass_mₑ": 0.12, "electron_masses_by_direction_mₑ": {"in the ab plane": 0.13, "along c": 0.12}, "electron_density_of_states_mass_mₑ": 0.12, "effective_density_of_conduction_states_at_300_K_per_cm3": 1e+18, "conduction_bottom_at": "Γ", "distance_to_the_next_conduction_band_eV": 1.82, "hole_mass_mₑ": 0.7, "hole_masses_by_direction_mₑ": {"in the ab plane": 0.94, "along c": 0.46}, "hole_density_of_states_mass_mₑ": 0.77, "effective_density_of_valence_states_at_300_K_per_cm3": 1.7e+19, "valence_top_at": "Γ", "distance_to_the_next_valence_band_eV": 0.07}, "structure": {"cell": {"a": 6.186, "c": 12.307}, "sites": [["Cd", "8d", 0.2867, 0.25, 0.125], ["Te", "4a", 0, 0, 0], ["S", "4b", 0, 0, 0.5]], "relaxed_in": "r²SCAN+rVV10", "starting_structure": "a calculated one from the Alexandria database"}, "ground_state": {"method": "r²SCAN+rVV10", "program": "dft", "energy_above_hull_meV_per_atom": 19, "magnetic_order": "none"}, "notes_on_the_results": {"notes": ["The remaining notes are on the crystal's structure and ground state.", "Learned potentials relaxed some other structures of this formula and put them higher, and DFT didn't calculate them, so one may still be lower."]}, "run_times": {"this_property": ["r²SCAN+rVV10 single point with band energies (8 atoms, 36 k-points, bands at 30 k-points): 31 s on 4 vCPUs (AMD EPYC).", "r²SCAN+rVV10 single point with band energies, 5 runs (8 atoms, 36 k-points): from 10 s (bands at 114 k-points) to 47 s (bands at 320 k-points) on 16 vCPUs, summing to 2.5 min.", "BoltzTraP2, band interpolation and Boltzmann transport (8 atoms, 4 bands, 465 irreducible k-points): 13 s on 4 vCPUs (AMD EPYC).", "Together these used 42 vCPU-minutes."]}}